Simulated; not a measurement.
{"formula": "CuMnOsO6", "space_group": "P-31c", "property": "magnetic ground state among collinear orders", "method": {"name": "r²SCAN+U (U = 1.7 eV on Mn)", "program": "dft", "known_error": "On oxides and halides with a U in our tests, it told rightly whether a magnet has a net moment or is an antiferromagnet in 158 of 184, missed measured ordered moments by 0.3 μB on average, and gave an order to 10 of 11 that really have none. Its competing phases and elements may have used any of our builds. Put on one zero, their energies agreed within 0.13 meV per atom in nine of ten, but about one magnetic run in fifty ended in another state."}, "notes": ["The moments are spins alone, and a site's is that within a sphere whose radius is about 0.4 of its atom's shortest bond. That holds only a third to three quarters of a 4d or 5d ion's spin.", "The values with spin–orbit coupling rest on a further run, with no atom moved and the spins started along c. All the others leave it out.", "The polarisation is averaged over about 0.1 eV.", "r²SCAN binds monovalent Cu in oxides too weakly against divalent Cu and the metal, by about 0.1 eV for each Cu atom in our test against measurement. So it makes Cu₂O unstable against CuO and Cu, though the real one is stable.", "The magnetic orders were compared without spin–orbit coupling, which is strong on Os, and can change which is lowest."], "caution": "Some of these results are doubtful; see the notes after them.", "structure": {"cell": {"a": 4.932, "c": 8.71}, "sites": [["Cu", "2b", 0, 0, 0], ["Mn", "2c", "1/3", "2/3", 0.25], ["Os", "2d", "2/3", "1/3", 0.25], ["O", "12i", -0.0007, 0.353, 0.6309]], "relaxed_in": "r²SCAN+U (U = 1.7 eV on Mn)", "starting_structure": "a calculated one from the Alexandria database"}, "values": {"magnetic_order": "ferrimagnetic", "kind_of_order_is_decided_in_this_method": true, "net_moment_μB_per_formula_unit": 4.0, "magnetisation_T": 0.51, "site_moments_μB": {"Cu": -0.53, "Mn": 2.74, "Os": 0.77}, "spin_polarisation_at_fermi_level_percent": 100, "whole_band_gap_of_the_insulating_spin_eV": 1.09, "with_spin_orbit": {"sizes_of_spin_moments_μB": {"Cu": 0.52, "Mn": 2.73, "Os": 0.72}, "net_spin_moment_μB_per_formula_unit": 3.89}, "without_it_on_the_same_k_points": {"sizes_of_spin_moments_μB": {"Cu": 0.53, "Mn": 2.74, "Os": 0.77}, "net_spin_moment_μB_per_formula_unit": 4.0}, "list_of_orders": [{"order": "parallel spins on Mn and Os with Cu opposed", "energy_meV_per_magnetic_atom": 0}, {"order": "Mn opposed to Os (spins opposed in all of the Mn–Os pairs at 2.85 Å and all at 4.36 Å)", "energy_meV_per_magnetic_atom": 19.1}, {"order": "spins opposed in 2/3 of the Mn–Os pairs at 2.85 Å and none at 4.36 Å (0.3 μB on Cu and 0.4 μB on Os)", "energy_meV_per_magnetic_atom": 37}, {"order": "spins opposed in 1/3 of the Mn–Os pairs at 2.85 Å and none at 4.36 Å (0.4 μB on Cu and 0.5 μB on Os)", "energy_meV_per_magnetic_atom": 38}]}, "ground_state": {"method": "r²SCAN+U", "program": "dft", "energy_above_hull_meV_per_atom": 70}, "notes_on_the_results": {"notes": ["By their coarse meshes of k-points, the list's energies can be several meV off.", "Spins are parallel out to 2.85 Å, and opposed in all of the Cu–Mn pairs at 3.58 Å and in all of the Cu–Os pairs at 3.58 Å.", "This is the lowest state found from 17 collinear starts. The list's distances and energies, per Cu or Mn or Os atom, are from rougher runs with fewer k-points, on the structure relaxed from parallel spins. With the two compared states relaxed and with the full k-points, the best other state whose large spins aren't parallel lies 15.7 meV per Cu or Mn or Os atom higher. The list leaves out further states, from +38 up.", "The Os ions lie on a symmetry axis and, by a rough count from the net moment, may have their d level partly filled. Uniform strains that split it led to no clearly lower state, but no run started from a Jahn–Teller distortion that alternates from ion to ion. So r²SCAN+U could have missed a gap that needs such a distortion, or an order of the orbitals or charges.", "The electrons with a U may settle in several states, and this is the lowest that a search found in this cell.", "It is a half-metal, with its gap in the minority spin.", "The crystal comes out as a metal with its U, which suits insulators: a U favours moments, and an order of charges or orbitals that would open a gap can be missed."]}}